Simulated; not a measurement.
{"formula": "TiTa3N4", "space_group": "Pm-3m", "property": "surface energy and work function", "of": {"face": "(2 2 1)", "terminations": ["Ta2N2, with TiTaN2 at 0.73 Å beneath it as cut", "TiTaN2, with Ta2N2 at 0.73 Å beneath it as cut"]}, "method": {"name": "r²SCAN on a slab", "program": "dft", "known_error": "In our r²SCAN tests, work functions were 0.2 eV too low on average and up to 0.7 (37 faces of 16 crystals), and five elements' mean surface energies within 21% of measurement; compounds' are untested."}, "notes": ["The surface stress is rough: in our test on one face of a metal, it went from 0.8 to 1.9 N/m with the mesh and the thickness.", "The cut breaks 26.3 Ta–N (2.18 Å), 21.0 Ta–Ta (3.08 Å), 21.0 Ti–Ta (3.08 Å) and 8.8 Ti–N (2.18 Å) bonds per nm², for the two new faces together.", "The slab's two sides differ, so its energy and stress are their means, and any pair of numbers is in the order of the terminations.", "The slab is bare and stoichiometric. A learned potential (PET-OMat) chose its cut and starting positions, from which r²SCAN relaxed it, with its middle held. A reconstruction may have been missed, and no other thickness was tried.", "The values leave out spin–orbit coupling."], "caution": "Some of these results are doubtful; see the notes after them.", "values": {"mean_surface_energy_J_per_m2": 2.18, "work_function_eV": [4.67, 4.5], "mean_tensile_surface_stress_averaged_over_directions_N_per_m": 1.0, "outer_atoms_move_out_from_slab_middle_A": [{"Ta": -0.26, "N": -0.21}, {"Ti": -0.27, "Ta": -0.3, "N": -0.2}]}, "structure": {"cell": {"a": 4.361}, "sites": [["Ti", "1a", 0, 0, 0], ["Ta", "3c", 0, 0.5, 0.5], ["N", "1b", 0.5, 0.5, 0.5], ["N", "3d", 0.5, 0, 0]], "relaxed_in": "r²SCAN", "starting_structure": "an ordered model of a disordered alloy, made by putting other elements into a structure from the Materials Project or the Crystallography Open Database and relaxing it with the learned potential PET-OMat", "slab": {"atoms": 64, "thickness_A": 11.6, "surface_cell": {"a": 6.17, "b": 9.75, "gamma": 71.6}}}, "ground_state": {"method": "r²SCAN", "program": "dft", "energy_above_hull_meV_per_atom": 265, "magnetic_order": "none"}, "notes_on_the_results": {"notes": ["Relaxed in a learned potential, the crystal itself gains a little by distorting, which may have lowered this surface energy by up to 0.17 J/m².", "Another cut of this face gives 2.15 J/m², as the mean of its two sides."]}, "run_times": {"this_property": ["The learned potential PET-OMat, first guess at the structure, which DFT may not use (8 atoms): 8 s on 4 vCPUs (AMD EPYC).", "The learned potential PET-OMat, screening and relaxations of candidate slabs, 4 runs (at most 112 atoms): from 30 s to 53 s (both of those: 1 face) on 16 vCPUs, summing to 2.8 min.", "r²SCAN relaxation in a fixed cell, 7 runs (cell with vacuum): from 46 s (40 atoms, 36 k-points, 11 steps) to 3.4 min (64 atoms, 36 k-points, 11 steps) on 16 vCPUs (AMD EPYC), summing to 14 min.", "r²SCAN single point, 7 runs (cell with vacuum): from 25 s (40 atoms, 81 k-points) to 2.1 min (64 atoms, 81 k-points) on 16 vCPUs (AMD EPYC), summing to 9.2 min.", "r²SCAN single point, 3 runs (8 atoms): from 32 s (2,106 k-points) to 67 s (2,664 k-points) on 4 vCPUs (AMD EPYC), summing to 2.5 min.", "Together these used 7.0 vCPU-hours.", "These runs were for 7 cuts of its faces together."]}}